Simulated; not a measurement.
{"formula": "MnPd12Au3", "space_group": "P4/mmm", "property": "Bader charges", "method": {"name": "r²SCAN, with Bader's analysis of the density", "program": "our DFT code", "known_error": "In our tests on over 100 crystals, our DFT code's and VASP's mean charges of an element differed by 0.01 e in the median, and by about 0.3 e at most, in perchlorates, where our DFT code's match a calculation with all the electrons."}, "notes": ["Sites are numbered by element in the order of the structure's list, and are given only where an element's atoms differ by 0.05 e or more.", "A Bader charge is not an oxidation state: in a salt it's usually smaller, and in an alloy it also counts how the atoms share the space.", "Our own script averages the atoms' charges, and gives any maximum of the density on a bond between two like atoms of a non-metal or metalloid to those atoms.", "Electrons between the atoms, as in an electride, count as an atom's unless the density has a maximum there.", "The values leave out spin–orbit coupling.", "The remaining notes are on the crystal's structure and ground state.", "r²SCAN can give a metal moments that are too large, or that the real one lacks, and can choose the wrong order."], "values": {"mean_charges_e": {"Mn": 0.98, "Pd": -0.04, "Au": -0.16}, "charges_of_unlike_sites_e": {"Pd1": -0.25, "Pd2": 0.05, "Pd3": 0.03, "Pd4": -0.14, "Pd5": 0.05}, "mean_basin_volumes_Å3": {"Mn": 10.8, "Pd": 15.3, "Au": 17.2}}, "structure": {"cell": {"a": 3.944, "c": 15.823}, "sites": [["Mn", "1a", 0, 0, 0], ["Pd", "1c", 0.5, 0.5, 0], ["Pd", "1d", 0.5, 0.5, 0.5], ["Pd", "2h", 0.5, 0.5, 0.2469], ["Pd", "4i", 0, 0.5, 0.1204], ["Pd", "4i", 0, 0.5, 0.3739], ["Au", "1b", 0, 0, 0.5], ["Au", "2g", 0, 0, 0.2477]], "relaxed_in": "r²SCAN", "starting_structure": "a calculated one from the Alexandria database"}, "ground_state": {"method": "r²SCAN", "program": "our DFT code", "energy_above_hull_meV_per_atom": 1, "magnetic_order": "ferromagnetic"}, "run_times": {"this_property": ["Our DFT code, r²SCAN single point with Bader charges (16 atoms, 1,152 k-points, spin-polarised): 1.7 min on 16 vCPUs (AMD EPYC)."]}}